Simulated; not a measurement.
{"formula": "Sb3AsS6", "space_group": "Pmc2_1", "property": "barrier to an ion's migration", "of": {"ion": "S", "charge": -2, "mechanism": "vacancy", "path": "the easiest"}, "method": {"name": "r²SCAN+rVV10 in a supercell, on paths from nudged elastic bands in the learned potential PET-MAD", "program": "The DFT code, with UPET 0.3.1 and ASE 3.30 for the paths", "known_error": "For doubly charged ions in crystals without moments we have compared only four barriers with measurements, which plain r²SCAN missed by 0.1 to 0.3 eV, three of them too low."}, "notes": ["Within one search, any second potential only recalculates the energies, with no atom moved, and its figures aren't given here.", "The values leave out spin–orbit coupling.", "The remaining notes are on the crystal's structure and ground state.", "Without spin–orbit coupling, a narrow gap in r²SCAN+rVV10 of a compound of Sb, Te, Hg or Tl can be too wide as well as too narrow."], "caution": "Some of these results are doubtful; see the notes after them.", "values": {"barrier_eV": null}, "structure": {"cell": {"a": 3.766, "b": 11.061, "c": 11.528}, "sites": [["Sb", "2a", 0, 0.0827, 0], ["Sb", "2a", 0, 0.2861, 0.3198], ["Sb", "2b", 0.5, 0.2232, 0.6129], ["As", "2b", 0.5, 0.4296, 0.9162], ["S", "2a", 0, 0.0628, 0.6706], ["S", "2a", 0, 0.3148, 0.8452], ["S", "2a", 0, 0.3834, 0.512], ["S", "2b", 0.5, 0.1324, 0.4167], ["S", "2b", 0.5, 0.1965, 0.0947], ["S", "2b", 0.5, 0.4495, 0.257]], "relaxed_in": "r²SCAN+rVV10", "starting_structure": "a calculated one from the Materials Project"}, "ground_state": {"method": "r²SCAN+rVV10", "program": "dft", "energy_above_hull_meV_per_atom": 20, "magnetic_order": "none"}, "notes_on_the_results": {"notes": ["No barrier is given, since with the charge of S as a simple ion, the vacancy's supercell has no gap left, so either that isn't its charge or the supercell is too small.", "The search ran in the learned potential PET-MAD, in a supercell of 60 atoms that repeats every 11.1 Å, with the crystal's lattice held. The vacancy is made by removing S²⁻, against a uniform background charge. S has covalent bonds here, so a real vacancy may take a lower charge.", "In PET-MAD the perfect supercell is slightly unstable: relaxed from small random shifts, its atoms end up to 0.44 Å from their sites, and its energy falls by 0.7 meV per atom, or 0.04 eV in all. The hops are those of the distorted supercell, with one of each kind standing for the rest.", "As the potential relaxes it in this supercell, without DFT, the vacancy is lowest at S2. It is 0.19 eV higher at S1, 0.39 eV higher at S3, 0.44 eV higher at S4 and 0.49 eV higher at S5. In r²SCAN+rVV10, S1 is the lowest, and S4 is 0.22 eV higher, S6 is 0.36 eV higher, S3 is 0.73 eV higher, S5 is 0.98 eV higher and S2 is 1.65 eV higher. As DFT relaxed S3, an atom moved 0.9 Å, so its energy may be another form's. As DFT relaxed S6, an atom moved 0.8 Å, so its energy may be another form's.", "Energies are counted from the vacancy's lowest form, and the potential's values, in the same supercell, are in brackets. Those values and all of the potential's other figures below come from structures that the potential relaxed and DFT didn't. The potential's figures are counted from its own lowest form, which it puts 0.23 eV below the one that is lowest in r²SCAN+rVV10. The vacancy's hop calculated in r²SCAN+rVV10 is one from S2 to S2, of 3.77 Å along a, with its saddle at 1.10 eV (0.70).", "DFT's steps broke off before they had settled the saddle at 1.10 eV, so that energy is only the last step's, and is no result. The potential's own energies, on structures that it relaxed and DFT didn't, give 0.70 eV in this supercell. DFT has no energy for the saddle that limits the path, so none of its figures counts as a value.", "The potential's own figures are also in doubt, since the vacancy's forms shift against each other by 0.59 eV between supercells of 60 and 240 atoms."]}, "run_times": {"this_property": ["The learned potential PET-MAD, relaxations and nudged elastic bands for a vacancy's hops, then single points of the smaller cell in PET-OMat (59 atoms, at least 12 paths, minima and saddles relaxed again with 239 atoms): 48 min on 16 vCPUs (AMD EPYC).", "The learned potential PET-MAD, finite-difference Hessian to precondition DFT's steps, 7 runs (59 atoms): 36 to 41 s each on 4 vCPUs (AMD EPYC), summing to 4.4 min.", "r²SCAN+rVV10 single point, 41 runs (59 atoms, 1 k-point, charged cell): 16 to 54 s each on 4 vCPUs (AMD EPYC), summing to 16 min.", "Together these used 14 vCPU-hours."]}}